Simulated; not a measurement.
{"formula": "Ba3NiRu2O9", "space_group": "P6_3/mmc", "property": "pair of antisites", "of": {"defect": "Ni and Ru on each other's sites", "charge": 0}, "method": {"name": "r²SCAN+U (U = 2.4 eV on Ni) supercell, relaxed in a fixed cell", "program": "dft", "known_error": "It wasn't checked against measurement; in our tests larger cells changed it by up to 0.52 eV, and may change it by more where the two atoms aren't neighbours or leave their sites."}, "notes": ["Two nearby atoms of unlike elements, from among Ba, Ni and Ru, were exchanged in an antiferromagnetic supercell of 120 atoms that repeats every 11.5 Å, and all atoms were relaxed in the fixed cell.", "Only the neutral defect was calculated, though in a crystal with a gap a charged one may cost less.", "An element's sites are numbered in the order in which the structure lists them.", "The remaining notes are on the crystal's structure and ground state.", "A non-collinear magnetic order, of which none was calculated, may be lower.", "r²SCAN+U can choose the wrong magnetic order, or give one to a crystal that really has none."], "caution": "Some of these results are doubtful; see the notes after them.", "structure": {"cell": {"a": 5.757, "c": 14.155}, "sites": [["Ba", "2b", 0, 0, 0.25], ["Ba", "4f", "1/3", "2/3", 0.0889], ["Ni", "2a", 0, 0, 0], ["Ru", "4f", "1/3", "2/3", 0.6538], ["O", "6h", 0.5163, 0.0326, 0.25], ["O", "12k", 0.1708, 0.3416, 0.5832]], "relaxed_in": "r²SCAN+U (U = 2.4 eV on Ni)", "starting_structure": "a calculated one from the Materials Project"}, "values": {"energy_to_exchange_two_nearby_atoms_eV": 1.76}, "ground_state": {"method": "r²SCAN+U", "program": "dft", "energy_above_hull_meV_per_atom": 0, "magnetic_order": "antiferromagnetic"}, "notes_on_the_results": {"notes": ["The cheapest pair is Ni–Ru (3.97 Å), whose exchange takes 1.76 eV.", "The mean distance to the atoms that were nearest to each site goes from 2.07 to 1.96 Å with Ru on Ni's site (6 O, which end at 1.87 to 2.06 Å) and from 1.96 to 2.08 Å with Ni on Ru's site (6 O, which end at 1.99 to 2.16 Å).", "The exchanged atoms' moments: Ru −1.3 μB, against −1.4 on its own site; Ni +1.6 μB, against +1.7 on its own site. Each is counted in a sphere whose size follows the atom's shortest bond, so part of a change can come from that. The crystal's gap in r²SCAN+U is 1.29 eV, and the swap leaves 1.0 electrons in it, about 0.4 eV above the valence band, and 3.0 empty states in it, about 1.0 eV above the valence band. Further empty levels lie down to about 0.2 eV under the conduction band, and further filled levels lie up to about 0.3 eV above the valence band.", "With a U, electrons can settle in several states. Those beside the swap weren't fully searched, and no start moved an electron between atoms, so a lower state may have been missed.", "One Ba lies 8.4 Å away, about as far as the supercell reaches, yet its bond to one O, which is 6.0 Å from the defect, goes from 2.92 to 3.02 Å. So the distortion may be that of the defect and its copies together, and a lone one's may differ. A learned potential (PET-OMat) gave DFT its first guesses, and found no other low minimum by pushing the atoms around this pair, leaving aside any in which it goes back. Also relaxed: Ni–Ru (3.98 Å), 0.12 eV higher. Further pairs were relaxed only with that potential, which puts Ba2–Ni (3.55 Å), Ba2–Ni (3.56 Å), Ba1–Ni (3.54 Å) and 3 more higher, though it can misrank them.", "The remaining notes are on the crystal's structure and ground state.", "In its magnetic order, a distortion shifts atoms by up to 0.05 Å, which is averaged out in the structure that is given.", "The crystal has moments on Ru, which has no U, and in our tests on such compounds the gap in r²SCAN+U was typically a third of HSE06's.", "The ground state leaves out spin–orbit coupling, which is strong on Ru, and can change or remove the moments, and with them the order and any gap."]}, "run_times": {"this_property": ["The learned potential PET-OMat, relaxations of a supercell with an antisite pair (120 atoms, 8 defect positions): 3.2 min on 16 vCPUs (AMD EPYC).", "r²SCAN+U relaxation in a fixed cell, 3 runs (120 atoms, 4 k-points, spin-polarised): from 65 s (5 steps) to 1.8 min (7 steps) on 16 vCPUs (AMD EPYC), summing to 4.2 min.", "r²SCAN+U single point, 8 runs (spin-polarised): from 19 s (60 atoms, 8 k-points) to 4.3 min (120 atoms, 16 k-points) on 16 vCPUs (AMD EPYC), summing to 12 min.", "Together these used 5.2 vCPU-hours.", "Its runs, timed or not, include those on the perfect crystal."]}}